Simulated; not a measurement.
{"formula": "K3NaTh2O6", "space_group": "C2/c", "property": "band gap", "method": {"name": "HSE06, without phonons or spin–orbit coupling, but for the values that name the coupling", "program": "dft"}, "notes": ["The change that spin–orbit coupling makes to the gap is from HSE06 made self-consistent with it."], "values": {"band_gap_eV": 5.26, "gap_type": "direct", "valence_top_at": "Γ", "conduction_bottom_at": "Γ", "least_direct_gap_eV": 5.26, "band_gap_with_spin_orbit_eV": 5.02, "least_direct_gap_with_spin_orbit_eV": 5.02}, "structure": {"cell": {"a": 6.292, "b": 10.904, "c": 12.613, "beta": 99.54}, "sites": [["K", "4c", 0.25, 0.25, 0], ["K", "8f", 0.2326, 0.0776, 0.4998], ["Na", "4e", 0, 0.9164, 0.25], ["Th", "4e", 0, 0.2506, 0.25], ["Th", "4e", 0, 0.5833, 0.25], ["O", "8f", 0.0991, 0.4166, 0.1517], ["O", "8f", 0.151, 0.2671, 0.6521], ["O", "8f", 0.1503, 0.0995, 0.1527]], "relaxed_in": "r²SCAN", "starting_structure": "a measured one from the Crystallography Open Database"}, "ground_state": {"method": "r²SCAN", "program": "dft", "energy_above_hull_meV_per_atom": 3, "band_gap_eV": 4.37, "band_gap_with_spin_orbit_eV": 4.15, "magnetic_order": "none"}, "notes_on_the_results": {"on_the_method": {"known_error": "In our tests on crystals other than halides to which it gave 4 to 6 eV, HSE06 missed 14 measured band gaps by 0.4 eV on average, nearly always too narrow, and 28 edges of absorption by as much, either way."}}, "run_times": {"this_property": ["HSE06 single point with band energies (24 atoms, 12 k-points, bands at 5 k-points): 34 s on 16 vCPUs (AMD EPYC).", "HSE06 single point (24 atoms, 12 k-points): 15 s on 16 vCPUs (AMD EPYC).", "HSE06+SOC single point (24 atoms, 12 k-points): 97 s on 16 vCPUs (AMD EPYC).", "Together these used 39 vCPU-minutes."]}}